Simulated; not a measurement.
{"property": "XPS core-level shifts at a defect", "host": "bixbyite In₂O₃", "formula": "In2O3", "space_group": "Ia-3", "defect": "Li on a site of In", "symbol": "Li_In(-2)", "charge": -2, "series": ["Core-level shifts of the host's atoms around a guest on a site of In in bixbyite In₂O₃"], "method": "Every value is calculated by DFT, and not measured, in the plane-wave PAW program VASP 6.6.1. The cell has 160 sites, on a lattice from r²SCAN in our DFT code, with one mean-value k-point, a cutoff of 410 eV and the PAW files In_d, Li_GW and O. The start is the lowest state of this charge in an earlier search of many sites, shapes and spins, in r²SCAN and HSE06. Its relaxation is in the meta-GGA r²SCAN, as a closed shell. That state's bonds, charges and core levels are used to choose at most three atoms, within 5.5 Å of the defect. On that structure, r²SCAN, the screened hybrid HSE06 and the GGA PBEsol give each one's binding energy as the difference of two total energies (ΔSCF), without and with a whole core hole. Its electron leaves the cell, the valence electrons relax, and the atoms and the other core electrons are held. The hole has no spin, and there is no spin–orbit coupling. Such an energy holds a constant of the PAW file, so only its shift is given, from a reference in the same supercell. Our own code aligns each cell with the perfect one by its far atoms' core levels, and takes out the potential of a charged defect's images, as Kumagai and Oba's point charges (Phys. Rev. B 89, 195205) in the crystal's calculated static permittivity. Bader charges are from critic2, with the smooth valence density summed in the whole density's basins, so they can differ from all-electron ones. The warm-ups start from neutral atoms' density, which in a charged cell draws a harmless warning from VASP's mixer (BRMIX).", "definitions": "A positive shift is to a higher binding energy. It's that between two peaks of one sample, with one Fermi level, in the limit of few defects. A defect that moves the Fermi level also moves all the peaks together, which isn't counted. A charged defect's own potential is counted, with no screening by free carriers or by a nearby defect of the other sign. The initial-state part is from the Kohn–Sham core level in the ground state, and the screening part is the rest, which is negative where the electrons screen the hole better than at the reference. The final state is the one that an SCF with a closed shell reached, and there are no satellites, widths or intensities. Few atoms lie beside a dilute defect, so a shift doesn't show that its peak could be seen. A small v is a vacancy.", "lab_check": "This method missed its lab check, whose mark was a mean miss of 25%. On 36 shifts of a host's atom with one or two known bonds changed, r²SCAN's mean miss was 0.63 eV, or 56% of the measured shifts' mean size (59% in HSE06 and 52% in PBEsol). Of the 34 that were measured at 0.3 eV or more, it gave 33 the right sign and 1 almost no shift, but it gave the smaller shift of Si–H in silicon the wrong sign. All are lines of O, C, Si, Ge or As, so no metal's line was checked, and none was measured at a lone defect in a bulk crystal. They are of the same bond at a surface, at an interface or in a film, where its strain, screening and charge differ. Our shift was too large in 13 of the 14 where our defect was charged (mostly O–H), and too small in 15 of the 22 where it was neutral. On 6 shifts between two forms of a guest, mostly in heavily doped or implanted samples, r²SCAN's mean miss was 2.55 eV (89%), with every sign right. Most of that miss is from two shifts in SiO₂ between forms of opposite charge, which it made about 2.5 times too large.", "known_error": "In our tests in r²SCAN, a cell about twice as large moved 35 shifts at 16 charged defects by a mean 0.02 eV (1.5% of their mean size) and at most 0.08, and 12 shifts at 6 neutral ones by a mean 0.04 eV (6%) and at most 0.15, at a deep defect in silicon. A cutoff of 600 eV with harder PAW files for the light elements moved 20 shifts by a mean 0.01 eV (0.7%). Like atoms' core levels in the perfect cells differ by up to 0.04 eV, and mostly by under 0.01, so a shift of under 0.1 eV means little. Searching 47 defects again, with three times the random moves, found a state that was over 0.1 eV lower at 5 of their 154 stable charges (3%), all in oxides.", "notes": ["Li's own line isn't given, as this defect is the reference for Li's other forms in this crystal."], "lines": [{"line": "O 1s", "atom": "O3", "which": "the O whose bonds the defect changes most, or one of several such, which is on or near a site of its own, 2.1 Å from the nearest part of the defect", "neighbours_in_r²SCAN": "1 Li at 2.06 Å and 3 In at 2.13 to 2.17 Å", "Bader_charge_in_r²SCAN_e": -1.29, "against": "the line of O in the perfect crystal", "shift_eV": {"r²SCAN": -1.28, "HSE06": -1.31, "PBEsol": -1.22}, "agreement_between_methods": "The three methods agree on the sign. They span 0.09 eV, or 7% of their mean size.", "parts_in_r²SCAN_eV": {"initial_state": -1.33, "screening": 0.05}, "alignment_and_images_included_in_r²SCAN_eV": -0.7, "reference_sites_in_r²SCAN": [{"neighbours": "4 In at 2.13 to 2.23 Å", "Bader_charge_e": -1.29}]}, {"line": "In 3d", "atom": "In11", "which": "of the In at and around the defect, the one with the largest initial-state shift, which is on or near a site of its own, 3.4 Å from the nearest part of the defect", "neighbours_in_r²SCAN": "6 O at 2.12 to 2.23 Å", "Bader_charge_in_r²SCAN_e": 1.93, "against": "the line of In on the same kind of site in the perfect crystal", "shift_eV": {"r²SCAN": -0.87, "HSE06": -0.89, "PBEsol": -0.83}, "shift_from_the_mean_line_of_all_its_sites_eV": {"r²SCAN": -0.91, "HSE06": -0.93, "PBEsol": -0.86}, "agreement_between_methods": "The three methods agree on the sign. They span 0.06 eV, or 7% of their mean size.", "parts_in_r²SCAN_eV": {"initial_state": -0.87, "screening": 0.0}, "alignment_and_images_included_in_r²SCAN_eV": -0.68, "reference_sites_in_r²SCAN": [{"is_this_atom's": true, "share": 0.25, "neighbours": "6 O at 2.18 Å", "Bader_charge_e": 1.94, "shift_from_the_mean_eV": -0.04}, {"share": 0.75, "neighbours": "6 O at 2.13 to 2.23 Å", "Bader_charge_e": 1.93, "shift_from_the_mean_eV": 0.01}]}], "structure_in_r²SCAN": {"shape": "One Li lies on a 6-fold site of In, with 6 O at 2.06 to 2.44 Å. The site of In that holds Li is of kind 2 of 2, which has 6 O at 2.13 to 2.23 Å in the perfect crystal.", "largest_force_eV_per_Å": 0.02, "triplet_above_the_closed_shell_at_this_structure_and_k_point_eV": 2.17, "nearest_and_most_shifted_atoms": {"columns": "atom, x, y and z (Å from the defect's middle), Bader charge (e), and initial-state shift (eV; In 3d and O 1s) from its own site in the perfect crystal, or for one of the defect's own atoms from its reference", "rows": ["Li1 0.000 0.000 0.000 +0.89 –", "O2 1.113 -1.423 -0.993 -1.29 -1.33", "O3 -1.132 -1.425 0.970 -1.29 -1.33", "O4 1.606 0.954 1.375 -1.29 -1.33", "O5 -1.632 0.960 -1.406 -1.29 -1.34", "O6 -1.282 1.424 1.488 -1.30 -1.40", "O7 1.264 1.428 -1.518 -1.29 -1.40", "In8 -2.488 -0.193 2.142 +1.92 -0.85", "In9 2.467 -0.193 -2.169 +1.92 -0.85", "In10 2.478 2.295 -0.016 +1.93 -0.87", "In11 -2.499 2.295 -0.011 +1.93 -0.87", "In12 0.322 2.288 2.485 +1.92 -0.84", "In13 -0.345 2.288 -2.512 +1.92 -0.85", "In14 2.496 -2.716 -0.018 +1.92 -0.65", "In15 -0.360 -2.711 2.492 +1.91 -0.65", "In16 -2.515 -2.715 -0.008 +1.92 -0.65"]}, "primitive_cell_Å": ["5.0785 5.0785 5.0785", "5.0785 -5.0785 -5.0785", "-5.0785 5.0785 -5.0785"], "supercell_matrix": [[-1, 1, 0], [-1, -1, -2], [-1, -2, -1]], "nearest_image_Å": 14.4}, "run_times": ["r²SCAN relaxation in VASP, with core levels and a triplet's single point (160 atoms): 2,358 s on 16 vCPUs (AMD EPYC).", "r²SCAN relaxation of the perfect cell in VASP, with core levels and Bader charges (160 atoms): 545 s on 16 vCPUs (AMD EPYC).", "r²SCAN single point in VASP, and its Bader charges in critic2, 2 runs (160 atoms): 576 to 965 s each on 16 vCPUs (AMD EPYC, Intel Xeon).", "r²SCAN single points without a core hole and with each, in VASP, from a semilocal warm-up, 3 runs (160 atoms): 1,473 to 2,514 s each on 16 vCPUs (AMD EPYC).", "HSE06 single point without a core hole, in VASP, from a semilocal warm-up, 2 runs (160 atoms): 1,614 to 2,495 s each on 16 vCPUs (AMD EPYC, Intel Xeon).", "HSE06 single point with a core hole, in VASP, from a semilocal warm-up, 5 runs (160 atoms): 1,408 to 2,776 s each on 16 vCPUs (AMD EPYC, Intel Xeon).", "PBEsol single points without a core hole and with each, in VASP, from a semilocal warm-up, 3 runs (160 atoms): 446 to 1,126 s each on 16 vCPUs (AMD EPYC, Intel Xeon).", "PBEsol single point without a core hole, in VASP, from a semilocal warm-up (160 atoms): 215 s on 16 vCPUs (AMD EPYC)."]}